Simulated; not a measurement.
{"formula": "Ca3Ni6SiB2", "space_group": "R-3m", "property": "relaxed structure and formation energy", "method": {"name": "r²SCAN", "program": "dft", "known_error": "On alloys and other crystals with few anions or none in our tests, it missed measured formation enthalpies by 0.05 eV per atom and volumes by 1.5% on average. Its competing phases and elements may have used any of our builds. Put on one zero, their energies agreed within 0.13 meV per atom in nine of ten, but about one magnetic run in fifty ended in another state."}, "notes": ["A learned potential took the relaxation's first steps, and DFT finished it. No distortion of lower symmetry was looked for, except any that an order of spins or orbitals brings, so the crystal may be unstable against one.", "The hull is built from a list of measured and predicted phases of these elements, in the same method. Most of those were relaxed by a learned potential and then loosely by DFT, which in a few left the potential's cell as it was.", "In our tests the cohesive energies of 22 transition metals missed by 0.4 eV per atom on average, and a compound carries its elements' errors in proportion.", "The states at the Fermi level are averaged over about 0.1 eV.", "A label such as Ca1 counts that element's sites, in the structure's order.", "Our list of phases has no other structure of this formula, so none was compared."], "structure": {"cell": {"a": 5.191, "c": 20.586}, "sites": [["Ca", "3a", 0, 0, 0], ["Ca", "6c", 0, 0, 0.1447], ["Ni", "18h", 0.1625, 0.8375, 0.3988], ["Si", "3b", 0, 0, 0.5], ["B", "6c", 0, 0, 0.3293]], "relaxed_in": "r²SCAN", "before_relaxation": {"source": "a calculated one, made by putting other elements into a structure from the Materials Project or the Crystallography Open Database and relaxing it with the learned potential PET-OMat", "space_group": "R-3m", "cell": {"a": 5.211, "c": 20.729}, "sites": [["Ca", "3a", 0, 0, 0], ["Ca", "6c", 0, 0, 0.1451], ["Ni", "18h", 0.1626, 0.8374, 0.3992], ["Si", "3b", 0, 0, 0.5], ["B", "6c", 0, 0, 0.3293]]}}, "values": {"formation_energy_eV_per_atom": -0.411, "energy_above_hull_meV_per_atom": 2, "cohesive_energy_eV_per_atom": 4.68, "band_gap_eV": 0.0, "states_at_fermi_level_per_eV_per_atom": 0.39, "unenhanced_sommerfeld_coefficient_mJ_per_K2_per_mol_of_atoms": 0.92, "density_g_per_cm3": 5.41, "volume_Å3_per_atom": 13.34, "magnetic_order": "none", "dimensions_of_bonding": 3, "is_polar": false, "nearest_neighbours_Å": {"Ni–B": 1.99, "Ni–Si": 2.54, "Ca–Ni": 2.93}, "neighbours": {"Ca1": "12 Ni at 2.93 Å, 2 Ca at 2.98 Å and 6 B at 3.00 Å", "Ca2": "9 Ni (3 at 2.96 and 6 at 3.07 Å), 4 Ca (1 at 2.98 and 3 at 3.13 Å) and 3 Si at 3.03 Å", "Ni": "2 B at 1.99 and 2.05 Å (96° apart), 5 Ni (2 at 2.53, 2 at 2.66 and 1 at 2.70 Å), 1 Si at 2.54 Å and 5 Ca (2 at 2.93, 1 at 2.96 and 2 at 3.07 Å)", "Si": "6 Ni at 2.54 Å and 6 Ca at 3.03 Å [icosahedron]", "B": "6 Ni (3 at 1.99 and 3 at 2.05 Å) and 3 Ca at 3.00 Å"}, "lowest_mixture_of_other_formulas": [{"formula": "Ca3Ni7B2", "space_group": "R-3m", "share_of_atoms": 0.444, "formation_energy_eV_per_atom": -0.316, "structure_is_from": "the Materials Project"}, {"formula": "CaNi2Si", "space_group": "P6_3/mmc", "share_of_atoms": 0.296, "formation_energy_eV_per_atom": -0.546, "structure_is_from": "the Materials Project"}, {"formula": "CaNi2B2", "space_group": "C2/c", "share_of_atoms": 0.232, "formation_energy_eV_per_atom": -0.413, "structure_is_from": "our own calculations"}, {"formula": "Ca2Si", "space_group": "Pnma", "share_of_atoms": 0.028, "formation_energy_eV_per_atom": -0.544, "structure_is_from": "the Materials Project"}], "energy_above_that_mixture_meV_per_atom": 2}, "notes_on_the_results": {"notes": ["The formation energy is relative to fcc Ca, ferromagnetic fcc Ni, diamond Si and α-rhombohedral B.", "No lower state came from starting with parallel or opposed spins."]}, "run_times": {"relaxation_and_ground_state": ["The learned potential PET-OMat, first guess at the structure, which DFT may not use (12 atoms): 6 s on 4 vCPUs (Intel Xeon).", "r²SCAN single point, 8 runs: from 6 s (12 atoms, 196 k-points, light settings) to 26 s (12 atoms, 196 k-points, spin-polarised, light settings) on 4 vCPUs, summing to 1.9 min.", "r²SCAN single point, 3 runs: from 6 s (24 atoms, 98 k-points, spin-polarised, light settings) to 16 s (12 atoms, 196 k-points, spin-polarised, light settings) on 16 vCPUs (AMD EPYC), summing to 29 s.", "r²SCAN relaxation (12 atoms, 245 k-points, 5 steps): 27 s on 4 vCPUs (Intel Xeon Platinum 8375C).", "r²SCAN single point with band energies (12 atoms, 320 k-points, bands at 165 k-points): 28 s on 4 vCPUs (AMD EPYC).", "Together these used 20 vCPU-minutes."]}}